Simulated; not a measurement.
{"formula": "In3Ga", "space_group": "Imm2", "property": "Bader charges", "method": {"name": "r²SCAN, with Bader's analysis of the density", "program": "our DFT code", "known_error": "In our tests on over 100 crystals, our DFT code's and VASP's mean charges of an element differed by 0.01 e in the median, and by about 0.3 e at most, in perchlorates, where our DFT code's match a calculation with all the electrons."}, "notes": ["A Bader charge is not an oxidation state: in a salt it's usually smaller, and in an alloy it also counts how the atoms share the space.", "Our own script averages the atoms' charges, and gives any maximum of the density on a bond between two like atoms of a non-metal or metalloid to those atoms.", "Electrons between the atoms, as in an electride, count as an atom's unless the density has a maximum there."], "caution": "The crystal's structure or ground state is in some doubt; see the notes after the results.", "values": {"mean_charges_e": {"In": 0.05, "Ga": -0.16}, "mean_basin_volumes_Å3": {"In": 25.6, "Ga": 21.8}}, "structure": {"cell": {"a": 3.385, "b": 10.252, "c": 5.684}, "sites": [["In", "2a", 0, 0, 0], ["In", "4d", 0, 0.2222, 0.3934], ["Ga", "2b", 0, 0.5, 0.0676]], "relaxed_in": "r²SCAN", "starting_structure": "a calculated one from the Alexandria database"}, "ground_state": {"method": "r²SCAN", "program": "our DFT code", "energy_above_hull_meV_per_atom": 86, "magnetic_order": "none"}, "notes_on_the_results": {"notes": ["The remaining notes are on the crystal's structure and ground state.", "Started from a learned potential's guess instead, DFT relaxes the crystal into another form, with space group Immm and 25.15 Å³ per atom, which is 11 meV per atom lower.", "Another structure of this formula, one built by analogy with a form of TlIn₃, in space group P4/mmm, lies 11 meV per atom below the crystal."]}, "run_times": {"this_property": ["Our DFT code, r²SCAN single point with Bader charges (4 atoms, 2,304 k-points): 40 s on 4 vCPUs (Intel Xeon)."]}}